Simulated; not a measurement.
{"formula": "EuF2", "space_group": "Fm-3m", "property": "relaxed structure and ground state", "method": {"name": "vdW-DF3-opt2", "program": "VASP 6.6.1", "in_general": "The crystal is relaxed with density functional theory in VASP, a plane-wave PAW code, using vdW-DF3-opt2, a nonlocal van der Waals functional, with spin. DFT starts from a learned potential's guess (PET-MAD or PET-OMat) where that lies near the starting structure, and from the starting structure too where the guess goes far. A few collinear magnetic orders are tried wherever a moment survives, and the relaxation keeps the starting symmetry unless such an order lowers it. All this is at 0 K, for perfectly ordered crystals, without zero-point energy, spin–orbit coupling or a Hubbard U. VASP gives the energies, forces and stresses, and our own optimiser moves the atoms and the cell, with the stress corrected for the finite cutoff.", "caveats": ["The ground state's runs didn't search the filling of the open d or f shell, so a state of lower energy, perhaps with a gap, may have been missed."]}, "caution": "Some of these results are doubtful; see the notes after them.", "structure": {"cell": {"a": 5.799}, "sites": [["Eu", "4a", 0, 0, 0], ["F", "8c", 0.25, 0.25, 0.25]], "relaxed_in": "vdW-DF3-opt2", "starting_structure": "a measured one from the Crystallography Open Database", "before_relaxation": {"space_group": "Fm-3m", "cell": {"a": 5.796}, "sites": [["Eu", "4a", 0, 0, 0], ["F", "8c", 0.25, 0.25, 0.25]]}}, "values": {"volume_Å3_per_atom": 16.25, "density_g_per_cm3": 6.47, "formation_energy_eV_per_atom": -3.922, "band_gap_eV": 0.0, "magnetic_order": "ferromagnetic", "net_spin_moment_μB_per_formula_unit": 7.0, "largest_atomic_spin_moment_μB": 6.71}, "measured": ["Measured at an unlisted temperature: a = 5.796 Å (Naturwissenschaften 26, 495, 1938; COD 1010395). Cells that old were often given in kX units, and so may be 0.2% too short. The relaxed volume is 0.2% larger."], "notes_on_the_results": {"notes": ["Relaxed EuF₂: space group Fm-3m, 3 atoms in the primitive cell, 16.25 Å³ per atom, 6.47 g/cm³", "Neighbours: Eu has 8 F at 2.51 Å [EuF₈ cube]. F has 4 Eu at 2.51 Å.", "Formation energy: −3.922 eV per atom, from bcc Eu (space group Im-3m, antiferromagnetic in vdW-DF3-opt2) and F₂ molecules.", "Magnetism: undecided, since the lowest states are too close to rank with confidence. One has opposed spins and no net moment, and the results here are for another, which is ferromagnetic, with a net moment of 7.00 μB per formula unit (μ₀M = 1.673 T). The moments within atomic spheres, whose radii are about 0.4 of each atom's shortest bond and so grow with it, are Eu 6.71 μB.", "This is the lowest state found from 12 collinear starts. On the structure relaxed from parallel spins, rougher runs with fewer k-points give the states these energies in meV per Eu, by the share of Eu–Eu pairs that are opposed: parallel, 0; 2/3 at 4.10 Å and 1/3 at 5.80 Å, +2.0; 2/3 at 4.10 Å and none at 5.80 Å, +3.2; half at 4.10 Å and all at 5.80 Å, +4.3. With the full k-points, and relaxed only where that promised a gain, the best other state lies 4.5 meV per Eu higher.", "Band gap (vdW-DF3-opt2): none, as the valence and conduction bands overlap, by at least 0.09 eV. The density of states at the Fermi level, averaged over about 0.1 eV, is 0.29 per eV per atom. Its spin polarisation is 95%, in favour of the majority spin. It isn't a half-metal: the minority spin has a gap of 6.88 eV, but the Fermi level lies 0.15 eV above it. But vdW-DF3-opt2 puts europium's filled 4f states too high, which often closes a gap, and makes what is said of the two spins unreliable. The electrons here nearly fill whole bands, so the real crystal may well be a semiconductor."], "on_the_method": {"caveats": ["The density of states at the Fermi level, averaged over about 0.1 eV, is 0.29 per eV per atom. Its spin polarisation is 95%, in favour of the majority spin. It isn't a half-metal: the minority spin has a gap of 6.88 eV, but the Fermi level lies 0.15 eV above it. But vdW-DF3-opt2 puts europium's filled 4f states too high, which often closes a gap, and makes what is said of the two spins unreliable."]}}, "run_times": {"this_calculation": ["VASP, vdW-DF3-opt2 single point, 18 runs (spin-polarised): from 21 s (3 atoms, 432 k-points, light settings) to 9.2 min (12 atoms, 864 k-points) on 16 vCPUs, summing to 25 min.", "The learned potential PET-OMat, finite-difference Hessian to precondition DFT's relaxation, 3 runs (3 atoms): 10 to 14 s each on 4 vCPUs (Intel Xeon), summing to 35 s.", "VASP, vdW-DF3-opt2 relaxation, 3 runs (3 atoms, spin-polarised): from 75 s (7×7×7 k-mesh, 3 steps) to 4.3 min (3,456 k-points, 5 steps) on 16 vCPUs (AMD EPYC), summing to 8.1 min.", "VASP, vdW-DF3-opt2 single point with band energies (3 atoms, 3,456 k-points, bands at 361 k-points, spin-polarised): 2.0 min on 16 vCPUs (Intel Xeon).", "Together these used 9.5 vCPU-hours."]}}